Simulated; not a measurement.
{"formula": "MnGa2TeO8", "space_group": "Cmmm", "property": "electronic permittivity and Born charges", "method": {"name": "HSE06 perturbation theory, with the ions held, on the structure from r²SCAN+U (U = 1.7 eV on Mn), in its magnetic order and averaged over that order's domains", "program": "dft", "known_error": "In our tests of HSE06 on 15 magnetic insulators, beside four in which it gave no value or didn't finish, the electronic permittivity was typically 6% from the measured one, and no crystal's mean error was much over 10%, except in two compounds of Eu, whose values were 20 and 51% too high."}, "notes": ["The indices and the reflectance, at normal incidence, hold well below the gap and above the vibrations, and the polarisability is by Clausius and Mossotti's relation. A single permittivity is a mean over directions, and the single index and the reflectance follow from the mean electronic permittivity. The principal indices are listed lowest first, and the birefringence is their spread.", "Tensors have x along a and y in the plane of a and b, and a Born tensor is that of the atom at its site's listed position, with a row for each direction of the field. An element's sites are numbered in the structure's order.", "The structure's stability wasn't tested in HSE06.", "The values leave out spin–orbit coupling.", "The remaining notes are on the crystal's structure and ground state.", "In our tests on oxides, the gap in r²SCAN with a U missed measured ones by 0.5 eV on average, and was about as often too wide as too narrow.", "r²SCAN+U can choose the wrong magnetic order, or give one to a crystal that really has none."], "structure": {"cell": {"a": 6.274, "b": 6.585, "c": 5.929}, "sites": [["Mn", "2a", 0, 0, 0], ["Ga", "4l", 0, 0.5, 0.2403], ["Te", "2d", 0, 0, 0.5], ["O", "4g", 0.2985, 0, 0], ["O", "4h", 0.3054, 0, 0.5], ["O", "8n", 0, 0.1883, 0.2505]], "relaxed_in": "r²SCAN+U (U = 1.7 eV on Mn)", "starting_structure": "a calculated one from the Alexandria database"}, "values": {"electronic_permittivity": 4.82, "refractive_index": 2.2, "principal_refractive_indices": [1.98, 2.28, 2.314], "birefringence": 0.334, "reflectance_below_the_gap": 0.14, "electronic_polarisability_Å3_per_formula_unit": 16.4, "electronic_permittivity_tensor": [[5.2, 0, 0], [0, 3.92, 0], [0, 0, 5.35]], "born_charges_e": [{"site": "Mn", "mean": 4.33, "tensor": [[5.32, 0, 0], [0, 2.42, 0], [0, 0, 5.23]]}, {"site": "Ga", "mean": 3.83, "tensor": [[4.07, 0, 0], [0, 4.07, 0], [0, 0, 3.36]]}, {"site": "Te", "mean": 5.42, "tensor": [[5.48, 0, 0], [0, 3.34, 0], [0, 0, 7.42]]}, {"site": "O1", "mean": -2.37, "tensor": [[-4.34, 0, 0], [0, -1.17, 0], [0, 0, -1.62]]}, {"site": "O2", "mean": -2.24, "tensor": [[-2.99, 0, 0], [0, -1.33, 0], [0, 0, -2.4]]}, {"site": "O3", "mean": -2.04, "tensor": [[-1.07, 0, 0], [0, -2.23, -0.19], [0, -0.53, -2.83]]}]}, "ground_state": {"method": "r²SCAN+U", "program": "dft", "energy_above_hull_meV_per_atom": 32, "magnetic_order": "antiferromagnetic"}, "run_times": {"this_property": ["HSE06 single point (24 atoms, 16 k-points, spin-polarised): 34 s on 16 vCPUs (Intel Xeon).", "HSE06 DFPT permittivity and Born charges with their ground state (24 atoms, 16 k-points, further k-points of its own for the field's response, spin-polarised): 10 min on 16 vCPUs (AMD EPYC).", "Together these used 2.8 vCPU-hours."]}}